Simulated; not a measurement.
{"formula": "Na2Sn3Cl8", "space_group": "C2/m", "property": "band gap", "method": {"name": "HSE06, without phonons or spin–orbit coupling, but for the values that name the coupling", "program": "dft", "known_error": "In our tests on 31 oxides and halides of Zn, Cd, Ga, In, Ge, Sn or Sb, HSE06's gap was nearly always narrower than the measured one, by 0.55 eV on average."}, "notes": ["The change that spin–orbit coupling makes to the gap is from HSE06 made self-consistent with it.", "Coordinates of k are in the reciprocal axes of the conventional cell."], "caution": "The crystal's structure or ground state is in some doubt; see the notes after the results.", "values": {"band_gap_eV": 3.57, "gap_type": "direct", "valence_top_at": "zone-boundary point k = (1, 0, 0)", "conduction_bottom_at": "zone-boundary point k = (1, 0, 0)", "least_direct_gap_eV": 3.57, "band_gap_with_spin_orbit_eV": 3.52, "least_direct_gap_with_spin_orbit_eV": 3.52}, "structure": {"cell": {"a": 12.89, "b": 8.028, "c": 7.087, "beta": 92.14}, "sites": [["Na", "4i", 0.2793, 0, 0.9775], ["Sn", "2a", 0, 0, 0], ["Sn", "4h", 0, 0.247, 0.5], ["Cl", "4i", 0.1427, 0, 0.3077], ["Cl", "4i", 0.3902, 0, 0.646], ["Cl", "8j", 0.1311, 0.2381, 0.8322]], "relaxed_in": "r²SCAN+rVV10", "starting_structure": "a calculated one from the Alexandria database"}, "ground_state": {"method": "r²SCAN+rVV10", "program": "dft", "energy_above_hull_meV_per_atom": 81, "band_gap_eV": 3.01, "band_gap_with_spin_orbit_eV": 2.96, "magnetic_order": "none"}, "notes_on_the_results": {"notes": ["The remaining notes are on the crystal's structure and ground state.", "The crystal's relaxation moved far from the starting structure."]}, "run_times": {"this_property": ["HSE06 single point with band energies (13 atoms, 18 k-points, bands at 5 k-points): 22 s on 16 vCPUs (Intel Xeon).", "HSE06 single point (13 atoms, 12 k-points): 19 s on 16 vCPUs (Intel Xeon).", "HSE06+SOC single point (13 atoms, 12 k-points): 36 s on 16 vCPUs (AMD EPYC).", "Together these used 21 vCPU-minutes."]}}